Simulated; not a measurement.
{"property": "capture of carriers at a defect's level", "host": "zinc-blende GaAs", "formula": "GaAs", "space_group": "F-43m", "defect": "Be on a site of Ga next to a vacancy of As", "symbol": "Be_Ga–v_As", "level": "(0/-1)", "series": ["Capture at the levels of Be_Ga–v_As in zinc-blende GaAs", "Capture at the (0/-1) level of Be_Ga in zinc-blende GaAs, alone and with a neighbouring defect", "Capture at the (0/-1) level of v_As in zinc-blende GaAs, alone and with a neighbouring defect"], "method": "Every value is calculated by DFT, and not measured, in our plane-wave PAW DFT code. Each is under its method's name: the screened hybrid HSE06; DD-r²SCAN, which is r²SCAN with a share of 1/ε∞ = 0.086 of unscreened exact exchange; the middle-range hybrid HISS; or plain r²SCAN, whose gap is too narrow. The cell has 216 sites, on r²SCAN's lattice, with one mean-value k-point and smooth cutoffs centred on 300 eV (HSE06 and HISS) and 360 eV (DD-r²SCAN and r²SCAN). The defect's runs and the band edges take large frozen cores for As. Each charge's start came from a search of many sites, shapes and spins in r²SCAN and HSE06, on an earlier build. HSE06 relaxed those starts. To find two states that a downhill path joins, one charge's structure is then given the other charge and relaxed. Each method relaxed both states at those spins, and followed each along the line through the minima, with closed shells kept unpolarised. Lower electronic states were searched for at both minima's structures, and not at the other points. The points take a looser SCF tolerance than the default, which moved a test's energy by under 0.2 meV. Where the carrier leaves its orbital on the defect, the difference of the two curves is extended as a straight line. Levels have Kumagai and Oba's correction (Phys. Rev. B 89, 195205), and count from that method's own band edges. The ions beyond the cell are added, as a second vibration that a point charge displaces, to the relaxation energies, Huang–Rhys factors, light, barriers and cross-sections. Cross-sections follow Alkauskas, Yan and Van de Walle (Phys. Rev. B 90, 075202), on each method's anharmonic curves. All take HSE06's electron–phonon coupling with the bands within 26 meV of the edge, uncorrected for the cell's charge, and a point charge's Sommerfeld factor at HSE06's harmonic mean mass. That analysis is by our own code. There is no spin–orbit coupling, dispersion term, vibrational entropy or narrowing of the gap by vibrations.", "lab_check": {"result": "This kind missed most of the marks that were set before it was compared with measurements. Only its levels passed. The figures are HSE06's, mostly for Si, Ge and GaN, and no gate oxide or silicon nitride was checked.", "levels": "Passed in HSE06 and DD-r²SCAN, and missed in the other two. 55 of 57 were found, and missed by 0.13 eV on average (10% of the gap), and by up to 0.67. DD-r²SCAN's missed by 0.13, HISS's by 0.18 and r²SCAN's by 0.28. Differences within a host missed by 0.14 eV, which is 90% of their mean size, though those over 0.2 eV had the right sign in 93% of pairs. The only three in oxides (Ga₂O₃ and ZnO) were all about 0.4 eV too shallow (34 to 71% of their depth). HSE06's gaps of GaN and AlN are 8% too narrow, and the other hybrids' 5 to 16% too wide. Oxides' gaps may be further off.", "relaxation_energies": "Missed. 20 were too large by 0.17 eV on average (53% of the measured mean), as an offset and not a factor, and the other hybrids' were larger still. In GaN about 0.07 eV of that comes from how the measured ones are defined. Changes within a host were good to 28%, and those over 0.1 eV had the right sign in 96% of pairs. Ten phonon energies were 37% too low, largely as they leave out the ions beyond the cell.", "light": "Missed. All 16 energies were too low, by 0.45 eV on average (17%; DD-r²SCAN's missed by 12% and HISS's by 11%) and by up to 1.3 in ZnO, though changes over 0.2 eV within a host all had the right sign. Ten widths in GaN were within 11% on average, but their order was unreliable.", "cross_sections": "Missed badly. 30 of 44 got a value. The 16 that release under three times their relaxation energy were off by a median factor of 10, and by up to 10⁵. The other 14 were off by a median factor of about 6,000, and by up to 10¹⁰ or more, nearly all too low, as were all 7 at attractive centres.", "barriers": "Missed. The cross-sections' own had a value for only 11, which missed by 0.02 eV on average, or as much as their size. Of the 16 classical barriers on the curves, 8 were under 0.1 eV, and the rest were 0.12 to 2.3 eV. So a high barrier or a small cross-section here doesn't show that the real capture is slow."}, "known_error": "A random sample, of 69 levels of 25 defects, was repeated in HSE06 in a cell about twice as large, at one k-point. In gaps over 2 eV the levels moved by 0.3% of the gap on average, the relaxation energies by 1.5% of their mean and the barriers by 5% of theirs. In narrower gaps those were 1.3%, 7% and 27%, the last mostly in a few cases. Cross-sections typically moved under twofold, but at worst by over 10⁵ (in Ge). By the later, fuller set of those repeats, about one in nine distances between the minima, and one in seven Huang–Rhys factors, moved by 10% or more. Searching 26 crossings in all coordinates changed their barriers by about 20% of their mean, and lowered 5 by over 0.1 eV. In a small cell, VASP's HSE06 repeated 172 sums of the two relaxation energies to 0.3% of their mean in the wider gaps, and to 0.5% in the narrower. In one more it ended in another electronic state, and was 55% higher. A barrier that rests on an extended curve is rough. Searching 61 defects again, with three times the random moves, found a lower state at 7 of their 183 stable charges (4%).", "definitions": "Q is the mass-weighted distance along the straight line from the higher charge's minimum (x = 0) to the lower's (x = 1). A charge's relaxation energy is its energy at the other's structure above its own minimum. Its phonon energy is from the cell's curvature along Q about that minimum, and its Huang–Rhys factor counts the phonons in its relaxation. A barrier on the curves is the least classical energy at which the two states meet, with the carrier at its band's edge. Tunnelling or a crossing off the line can make a real activation energy far lower, and a repulsive centre's field adds to it. Marcus's is (released − λ)²/4λ, for the mean relaxation energy λ, where the two are within twofold. A capture is inverted if it releases more than the final charge's relaxation energy. Light's energies are vertical ones, between the level and that band's edge. They're given where they lie in the gap and both charges keep the carrier on the defect, and don't show that it glows. A width is at half height, for a Gaussian. It takes one vibration along the line for all those in the cell, and so is narrower than they would give wherever soft and stiff ones both take part. A cross-section is for direct capture by many phonons alone, into one final structure, and is the coefficient over √(3kT/m), with the density-of-states mass. It leaves out capture through excited or hydrogen-like states, other vibrations, Auger capture and light, so a real one can be far larger. The carrier is taken to be in its band, though many oxides trap holes by themselves. A host's atom between the sites, with an empty site beside it, has sometimes just swung aside by about 1 Å, with its bonds whole. A small v is a vacancy.", "notes_with_values_in_HSE06_unless_they_name_another_method": ["Some of these results are doubtful; see the notes after them."], "band_gap_eV": {"HSE06": 1.35, "DD-r²SCAN": 1.35, "HISS": 1.72, "r²SCAN": 0.96}, "level_above_valence_band_eV": {"HSE06": 1.11, "DD-r²SCAN": 1.06, "HISS": 1.35, "r²SCAN": 0.83}, "distance_between_the_minima_u½Å": {"HSE06": 5.48, "DD-r²SCAN": 5.34, "HISS": 4.96, "r²SCAN": 5.46}, "longest_move_of_an_atom_Å": {"HSE06": 0.6, "DD-r²SCAN": 0.59, "HISS": 0.55, "r²SCAN": 0.6}, "part_of_each_relaxation_energy_from_ions_beyond_the_cell_eV": 0.01, "states": [{"charge": 0, "net_spin_μB": 0, "structure_in_HSE06": "One Be lies 0.51 Å from a 4-fold site of Ga, with 3 As at 2.20 to 2.21 Å. A 4-fold site of As is empty, 2.97 Å from the Be. Of the host's other atoms, these have drawn together: Ga–Ga from 4.01 to 2.92 Å.", "relaxation_energy_eV": {"HSE06": 0.38, "DD-r²SCAN": 0.38, "HISS": 0.43, "r²SCAN": 0.34}, "phonon_energy_meV": {"HSE06": 11, "DD-r²SCAN": 12, "HISS": 13, "r²SCAN": 11}, "Huang_Rhys_factor": {"HSE06": 33.0, "DD-r²SCAN": 32.0, "HISS": 33.0, "r²SCAN": 30.0}}, {"charge": -1, "net_spin_μB": 1, "structure_in_HSE06": "One Be lies 0.51 Å from a 4-fold site of Ga, with 3 As at 2.20 to 2.21 Å. A 4-fold site of As is empty, 2.96 Å from the Be. Of the host's other atoms, these have drawn together: Ga–Ga from 4.01 to 2.84 Å.", "relaxation_energy_eV": {"HSE06": 0.49, "DD-r²SCAN": 0.5, "HISS": 0.49, "r²SCAN": 0.47}, "phonon_energy_meV": {"HSE06": 12, "DD-r²SCAN": 13, "HISS": 14, "r²SCAN": 12}, "Huang_Rhys_factor": {"HSE06": 39.0, "DD-r²SCAN": 39.0, "HISS": 35.0, "r²SCAN": 38.0}}], "electron_capture": {"reaction": "Be_Ga–v_As(0) + e⁻ → Be_Ga–v_As(-1)", "centre": "neutral", "energy_released_eV": {"HSE06": 0.24, "DD-r²SCAN": 0.29, "HISS": 0.37, "r²SCAN": 0.13}, "barrier_on_the_curves_eV": {"HSE06": 0.03, "DD-r²SCAN": 0.02, "HISS": 0.01, "r²SCAN": 0.06}, "Marcus's_barrier_eV": {"HSE06": 0.02, "DD-r²SCAN": 0.01, "HISS": 0.0, "r²SCAN": 0.05}, "absorbed_light_that_frees_the_carrier_eV": {"HSE06": 0.62, "DD-r²SCAN": 0.68, "HISS": 0.8, "r²SCAN": 0.48}, "direct_multiphonon_cross_section_at_300_K_cm²": {"HSE06": 7.7e-16, "DD-r²SCAN": 1.2e-15, "HISS": 2.3e-15, "r²SCAN": 1.9e-16}, "its_range_among_the_hybrids_in_decades": 0.5, "in_HSE06": {"coupling_eV_per_u½Å": 0.0083, "coupling_taken_at": "Be_Ga–v_As(-1)", "Sommerfeld_factor_at_300_K": 1.0, "coefficient_at_300_K_cm³_per_s": 3.6e-08, "cross_section_cm²": {"150 K": 4.5e-16, "450 K": 7.8e-16}, "its_activation_energy_near_300_K_eV": 0.01}}, "hole_capture": {"reaction": "Be_Ga–v_As(-1) + h⁺ → Be_Ga–v_As(0)", "centre": "attractive", "energy_released_eV": {"HSE06": 1.11, "DD-r²SCAN": 1.06, "HISS": 1.35, "r²SCAN": 0.83}, "barrier_rests_on_an_extended_curve_in": "HISS", "barrier_on_the_curves_eV": {"HSE06": "not found, as the level stops moving", "DD-r²SCAN": "not found, as the level stops moving", "HISS": "1.3 to 1.9, by where the extension begins", "r²SCAN": "not found, as the level stops moving"}, "Marcus's_barrier_eV": {"HSE06": 0.26, "DD-r²SCAN": 0.21, "HISS": 0.42, "r²SCAN": 0.11}, "emitted_light_eV": {"HSE06": 0.72, "DD-r²SCAN": 0.67, "HISS": 0.91, "r²SCAN": 0.48}, "its_width_at_0_K_eV": {"HSE06": 0.13, "DD-r²SCAN": 0.13, "HISS": 0.15, "r²SCAN": 0.12}, "no_cross_section": "The curves give none."}, "agreement_between_methods": {"the_level_lies": {"in the gap's upper half": "HSE06, DD-r²SCAN, HISS and r²SCAN"}, "the_electron's_capture_is": {"not inverted": "HSE06, DD-r²SCAN, HISS and r²SCAN"}, "the_hole's_capture_is": {"inverted": "HSE06, DD-r²SCAN, HISS and r²SCAN"}, "range_of_λ_among_the_hybrids_as_percent_of_its_mean": 6}, "atoms_in_HSE06": {"orbital_that_takes_the_carrier": "By Löwdin's projections at x = 0.5 and one k-point, which can make like atoms differ, it has 44% on Ga3 (mostly p), and 16% on the half of the atoms that is furthest from the defect.", "bonds_and_near_distances_that_change_most_Å_from_0_to_-1": ["Ga3–Ga2 4.099 → 3.535", "Ga3–Ga1 4.098 → 3.537", "Ga3–Be1 4.783 → 4.301", "Ga3–As4 2.401 → 2.490", "Ga3–As5 2.401 → 2.490", "Ga3–As6 2.402 → 2.489", "Ga2–Ga1 2.925 → 2.840", "As6–Ga5 2.483 → 2.452", "As5–Ga4 2.485 → 2.455"], "shortest_distances_between_a_vacancy's_neighbours_Å": ["Ga–Ga 2.92 → 2.84 (4.01 in the perfect crystal)", "Ga–Ga 4.10 → 3.53 (4.01 in the perfect crystal)", "Ga–Ga 4.10 → 3.54 (4.01 in the perfect crystal)", "Be–Ga 4.18 → 4.17 (4.01 in the perfect crystal)", "Ga–Be 4.18 → 4.17 (4.01 in the perfect crystal)", "Ga–Be 4.78 → 4.30 (4.01 in the perfect crystal)"], "columns": "atom | place at x = 0, in Å from the defect's middle | move to x = 1, in Å | moments at x = 0 and 1, in μB | Bader charges likewise", "nearest_atoms": ["Be1 | 0.86 0.86 -0.86 | 0.01 -0.01 0.01 | 0.00 0.00 | 1.56 1.56", "Ga1 | -2.22 0.17 1.90 | 0.01 -0.04 -0.02 | 0.00 0.05 | 0.54 0.56", "Ga2 | -2.22 -1.90 -0.17 | 0.01 0.02 0.04 | 0.00 0.05 | 0.54 0.56", "As1 | 1.91 1.91 0.76 | 0.01 -0.01 0.01 | 0.00 0.00 | -1.14 -1.14", "As2 | 1.91 -0.76 -1.91 | 0.01 -0.01 0.01 | 0.00 0.00 | -1.14 -1.14", "As3 | -0.77 1.91 -1.91 | 0.00 -0.01 0.01 | 0.00 0.00 | -1.15 -1.14", "Ga3 | 0.80 -2.52 2.52 | -0.36 0.34 -0.35 | 0.00 0.36 | 0.75 0.53", "As4 | 2.01 -0.81 3.70 | -0.04 -0.06 -0.05 | 0.00 0.06 | -0.81 -0.81", "As5 | 2.01 -3.70 0.81 | -0.04 0.04 0.06 | 0.00 0.06 | -0.81 -0.81", "As6 | -0.90 -3.72 3.72 | 0.06 0.04 -0.04 | 0.00 0.06 | -0.81 -0.81", "Ga4 | 3.42 -5.12 2.29 | -0.03 0.04 -0.01 | 0.00 0.03 | 0.80 0.81", "Ga5 | 0.57 -5.13 5.13 | -0.01 0.03 -0.03 | 0.00 0.02 | 0.80 0.81"]}, "curves_in_HSE06": {"columns": "x | Q in u½Å | the cell's energy in eV above its own minimum, of Be_Ga–v_As(0) | of Be_Ga–v_As(-1). Brackets mark a point that the curve leaves out, as one charge's electrons are changing their state there or before it, and a dash one that wasn't obtained.", "points": ["-1.99 | -10.88 | 2.370 | –", "-1.49 | -8.16 | 1.313 | –", "-0.99 | -5.44 | 0.556 | –", "-0.50 | -2.72 | 0.129 | (0.719)", "0.00 | 0.00 | 0.000 | 0.470", "0.17 | 0.91 | 0.013 | 0.345", "0.33 | 1.83 | 0.048 | 0.229", "0.50 | 2.74 | 0.104 | 0.132", "0.67 | 3.65 | 0.177 | 0.059", "0.83 | 4.57 | 0.266 | 0.015", "1.00 | 5.48 | 0.368 | 0.000", "1.50 | 8.20 | 0.752 | 0.130", "1.99 | 10.92 | 1.287 | 0.517", "2.49 | 13.64 | (2.031) | 1.181", "2.99 | 16.36 | (3.040) | 2.146"]}, "host_crystal": {"primitive_cell_Å": ["2.8340 -2.8341 0.0000", "-2.8340 0.0000 -2.8340", "2.8340 2.8341 0.0000"], "supercell_matrix": [[3, 6, 3], [3, 0, 3], [3, 0, -3]], "nearest_image_Å": 17, "means_over_directions_in_r²SCAN": {"optical_permittivity": 11.67, "static_permittivity": 13.6, "mean_longitudinal_optical_phonon_meV": 36}, "masses_of_one_band_and_valley_in_HSE06": {"electron": {"density_of_states": 0.061, "harmonic_mean": 0.061}, "hole": {"density_of_states": 0.58, "harmonic_mean": 0.13}}}, "notes_on_the_results": {"notes_with_values_in_HSE06_unless_they_name_another_method": ["This Be_Ga–v_As(0) lies 0.03 eV above the lowest that was found at that charge, though at one k-point that may only reflect how it's turned. The level between the two charges' lowest states is at 1.14 eV from the valence band's edge.", "Be_Ga–v_As(-1) is never the lowest charge (a negative U), by at least 0.03 eV: 0 and -2 are equal at 1.11 eV from the valence band's edge.", "In HSE06, DD-r²SCAN and r²SCAN the level stops moving along the line before it reaches the valence band. An excited state, which an extended curve may follow, or other motions could still take it there, so this doesn't show that holes are captured slowly.", "In HSE06 and r²SCAN an atom moves by over 0.6 Å, so one straight vibration describes the change only roughly.", "In this host bonds that should be equal can come out slightly unequal. "]}, "run_times": ["HSE06 relaxation and search for lower electronic states in our DFT code, 3 runs (215 atoms): 24 to 29 s each on one H100.", "HSE06 in our DFT code: both charges' relaxations, the points of both curves, and the searches for lower electronic states (215 atoms): 251 s on one H100.", "HSE06 relaxation of the perfect supercell, and band edges in the primitive cell, in our DFT code (216 atoms): 13 s on one H200.", "HSE06 electron–phonon couplings with the band edges in our DFT code (215 atoms): 180 s on one H100.", "DD-r²SCAN in our DFT code: both charges' relaxations, the points of both curves, and the searches for lower electronic states (215 atoms): 314 s on one H100.", "DD-r²SCAN relaxation of the perfect supercell, and band edges in the primitive cell, in our DFT code (216 atoms): 17 s on one H100.", "HISS in our DFT code: both charges' relaxations, the points of both curves, and the searches for lower electronic states (215 atoms): 294 s on one H100.", "HISS relaxation of the perfect supercell, and band edges in the primitive cell, in our DFT code (216 atoms): 24 s on one H100.", "r²SCAN in our DFT code: both charges' relaxations, the points of both curves, and the searches for lower electronic states (215 atoms): 2,096 s on 32 vCPUs (AMD EPYC 9755).", "r²SCAN relaxation of the perfect supercell, and band edges in the primitive cell, in our DFT code (216 atoms): 34 s on 32 vCPUs (AMD EPYC)."]}